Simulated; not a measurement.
{"formula": "CaSbS2Br", "space_group": "C2/m", "property": "band gap", "method": {"name": "HSE06, without phonons or spin–orbit coupling, but for the values that name the coupling", "program": "dft", "known_error": "In our tests on 150 semiconductors to which it gave 1 to 4 eV, HSE06 missed the measured gap by 0.3 eV on average, and was up to about 1 eV too narrow in ionic ones."}, "notes": ["The change that spin–orbit coupling makes to the gap is from HSE06 made self-consistent with it.", "Coordinates of k are in the reciprocal axes of the conventional cell."], "structure": {"cell": {"a": 13.323, "b": 3.979, "c": 10.029, "beta": 91}, "sites": [["Ca", "2a", 0, 0, 0], ["Ca", "2c", 0, 0, 0.5], ["Sb", "4i", 0.2854, 0, 0.1819], ["S", "4i", 0.0951, 0, 0.7562], ["S", "4i", 0.353, 0, 0.9529], ["Br", "4i", 0.3652, 0, 0.5893]], "relaxed_in": "r²SCAN+rVV10", "starting_structure": "a calculated one, made by putting other elements into a structure from the Materials Project or the Crystallography Open Database and relaxing it with the learned potential PET-OMat"}, "values": {"band_gap_eV": 2.28, "gap_type": "indirect", "valence_top_at": "zone-boundary point k = (0, 0, 0.5)", "conduction_bottom_at": "zone-boundary point k = (1, 0, 0)", "least_direct_gap_eV": 2.39, "least_direct_gap_at": "zone-boundary point k = (0, 0, 0.5)", "band_gap_with_spin_orbit_eV": 2.24, "least_direct_gap_with_spin_orbit_eV": 2.34}, "ground_state": {"method": "r²SCAN+rVV10", "program": "dft", "energy_above_hull_meV_per_atom": 8, "band_gap_eV": 1.82, "band_gap_with_spin_orbit_eV": 1.78, "magnetic_order": "none"}, "run_times": {"this_property": ["HSE06 single point (10 atoms, 48 k-points): 13 s on 16 vCPUs (Intel Xeon).", "HSE06 single point with band energies (10 atoms, 25 k-points, bands at 3 k-points): 15 s on 16 vCPUs (Intel Xeon).", "HSE06+SOC single point with band energies (10 atoms, 25 k-points, bands at 3 k-points): 90 s on 16 vCPUs (Intel Xeon).", "Together these used 31 vCPU-minutes."]}}